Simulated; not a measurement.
{"formula": "Ag2CdSnSeS3", "space_group": "Cm", "property": "self-trapping of a carrier as a small polaron", "of": {"carrier": "electron"}, "method": {"name": "r²SCAN+rVV10 supercell at one k-point, searched from several distortions in PBEsol, with the carrier's self-interaction avoided by taking its energy from an orbital of the distorted, neutral cell and its forces from a run with a twentieth of it, and corrected for the cell's size", "program": "VASP 6.6.1, with our DFT code for the permittivities, and pydefect 0.10.1 for the correction", "known_error": "In 34 cases in oxides and halides, of which only three were free holes, it agreed with measurement on whether a carrier traps itself."}, "notes": ["A starting distortion around a single atom was calculated for Sn, and for no other element.", "Only a few of the crystal's bonds and sites were distorted, so a trap elsewhere isn't ruled out.", "The values leave out spin–orbit coupling.", "The remaining notes are on the crystal's structure and ground state.", "r²SCAN+rVV10 puts Cu's and Ag's filled d levels too high, so such a compound's gap is typically 0.6 to 1.1 eV too narrow, and can close."], "values": {"trapping_energy_eV": 0.0}, "structure": {"cell": {"a": 8.214, "b": 8.092, "c": 7.252, "beta": 124.16}, "sites": [["Ag", "4b", 0, 0.2295, 0], ["Cd", "2a", 0.4849, 0, 0.481], ["Sn", "2a", 0.9853, 0, 0.4856], ["Se", "2a", 0.3576, 0, 0.7452], ["S", "2a", 0.8603, 0, 0.7182], ["S", "4b", 0.3681, 0.261, 0.2417]], "relaxed_in": "r²SCAN+rVV10", "starting_structure": "a calculated one from the Open Quantum Materials Database"}, "ground_state": {"method": "r²SCAN+rVV10", "program": "our DFT code", "energy_above_hull_meV_per_atom": 23, "magnetic_order": "none"}, "notes_on_the_results": {"notes": ["The supercell has 48 atoms, and its images lie 10.9 Å apart. In that cell, at one mean-value k-point, away from Γ, VASP relaxed one starting distortion with PBEsol, in which it never bound the electron, and then that one with r²SCAN+rVV10. In r²SCAN+rVV10, at that k-point, the undistorted cell's lowest empty orbital is 39% on S, 22% on Sn, 17% on Se, 14% on Ag and 7% on Cd, counting only what lies within spheres about the atoms, which would miss much of it if it is s-like.", "No self-trapped electron was found. Held on and around one Sn (one with 3 S and 1 Se neighbours), it costs 0.84 eV more than a free electron at the conduction-band bottom, and is on the verge of spreading out. So the trapping energy is given as 0. A large polaron, wider than the cell, isn't ruled out."]}, "run_times": {"this_property": ["Our DFT code, r²SCAN single point, 2 runs (8 atoms): 11 s (60 k-points) and 22 s (180 k-points) on 4 vCPUs (AMD EPYC).", "Our DFT code, r²SCAN single point with band energies (8 atoms, 128 k-points, bands at 172 k-points): 14 s on 16 vCPUs (AMD EPYC).", "Our DFT code, r²SCAN single point with band energies (8 atoms, 128 k-points, bands at 5 k-points): 18 s on 4 vCPUs (AMD EPYC).", "Our DFT code, r²SCAN DFPT permittivity and Born charges with their ground state (8 atoms, 45 k-points): 95 s on 16 vCPUs (AMD EPYC).", "Our DFT code, r²SCAN DFPT Γ-point phonons with their ground state (8 atoms, 45 k-points): 7.3 min on 16 vCPUs (AMD EPYC).", "pydefect, finite-size charge corrections: 2 s on 4 vCPUs (Intel Xeon)."]}}